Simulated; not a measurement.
{"formula": "TlCrP2Se7", "space_group": "C2", "property": "Bader charges", "method": {"name": "r²SCAN+rVV10, with Bader's analysis of the density", "program": "our DFT code", "known_error": "In our tests on over 100 crystals, our DFT code's and VASP's mean charges of an element differed by 0.01 e in the median, and by about 0.3 e at most, in perchlorates, where our DFT code's match a calculation with all the electrons."}, "notes": ["Sites are numbered by element in the order of the structure's list, and are given only where an element's atoms differ by 0.05 e or more.", "A Bader charge is not an oxidation state: in a salt it's usually smaller, and in an alloy it also counts how the atoms share the space.", "Our own script averages the atoms' charges, and gives any maximum of the density on a bond between two like atoms of a non-metal or metalloid to those atoms.", "The values leave out spin–orbit coupling.", "The remaining notes are on the crystal's structure and ground state.", "Without a U, the gap in r²SCAN+rVV10 of a compound with moments on an open d shell can be several times too narrow.", "r²SCAN+rVV10 can choose the wrong magnetic order, or give one to a crystal that really has none."], "structure": {"cell": {"a": 9.03, "b": 10.08, "c": 6.469, "beta": 97.59}, "sites": [["Tl", "2a", 0, 0, 0], ["Cr", "2b", 0, 0.6034, 0.5], ["P", "4c", 0.2022, 0.2559, 0.5796], ["Se", "2b", 0, 0.1178, 0.5], ["Se", "4c", 0.1463, 0.4348, 0.7409], ["Se", "4c", 0.1573, 0.6259, 0.2065], ["Se", "4c", 0.1779, 0.7741, 0.6914]], "relaxed_in": "r²SCAN+rVV10", "starting_structure": "a calculated one from the Open Quantum Materials Database"}, "values": {"mean_charges_e": {"Tl": 0.67, "Cr": 1.26, "P": 0.52, "Se": -0.42}, "charges_of_unlike_sites_e": {"Se1": -0.25, "Se2": -0.47, "Se3": -0.45, "Se4": -0.44}, "mean_basin_volumes_Å3": {"Tl": 33.8, "Cr": 10.8, "P": 14.9, "Se": 31.0}}, "ground_state": {"method": "r²SCAN+rVV10", "program": "our DFT code", "energy_above_hull_meV_per_atom": 11, "magnetic_order": "antiferromagnetic"}, "run_times": {"this_property": ["Our DFT code, r²SCAN+rVV10 single point with Bader charges (22 atoms, 72 k-points, spin-polarised): 2.8 min on 16 vCPUs (Intel Xeon)."]}}